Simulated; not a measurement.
{"formula": "NaCaAs", "space_group": "Pnma", "property": "spin–orbit splittings at the band edges", "method": {"name": "r²SCAN with spin–orbit coupling", "program": "dft", "known_error": "In our tests on 11 semiconductors with no atom heavier than tellurium, r²SCAN's split-off energies were typically 5% under the measured ones (in Carrier and Wei, arXiv:cond-mat/0403409), while its gaps are usually too narrow, and its spin splittings have had only one test against measurement (Sakano et al., arXiv:1205.3005)."}, "notes": ["The bands, and so the gap, were made self-consistent with spin–orbit coupling, with no atom moved.", "The crystal has an inversion, which with time reversal keeps every level twofold, so no band's spins are split.", "The remaining notes are on the crystal's structure and ground state.", "The gap in r²SCAN is typically 20 to 30% too narrow, by our tests."], "values": {"r²SCAN_gap_without_the_coupling_eV": 1.73, "r²SCAN_gap_with_the_coupling_eV": 1.67, "valence_top_at": "Γ", "conduction_bottom_at": "Γ", "valence_spin_splitting_meV": 0, "valence_spin_splitting_coefficient_α_eV_Å": 0, "conduction_spin_splitting_meV": 0, "conduction_spin_splitting_coefficient_α_eV_Å": 0}, "structure": {"cell": {"a": 7.476, "b": 4.403, "c": 8.894}, "sites": [["Na", "4c", 0.1346, 0.25, 0.0587], ["Ca", "4c", 0.041, 0.25, 0.675], ["As", "4c", 0.2381, 0.25, 0.3738]], "relaxed_in": "r²SCAN", "starting_structure": "a calculated one from the Alexandria database"}, "ground_state": {"method": "r²SCAN", "program": "dft", "energy_above_hull_meV_per_atom": 23, "magnetic_order": "none"}, "notes_on_the_results": {"notes": ["Without the coupling, neither edge is a threefold level that lies clear of the other bands, so no split-off energy is given.", "The remaining notes are on the crystal's structure and ground state.", "The crystal lies 23 meV per atom above another structure of this formula, one from our own calculations in space group Pnma too but with its atoms arranged differently."]}, "run_times": {"this_property": ["r²SCAN+SOC single point with band energies (12 atoms, 45 k-points, with a search for the band edges over many further k-points): 11 s on 16 vCPUs (Intel Xeon)."]}}